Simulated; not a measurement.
{"material": "amorphous Sc₀.₅Ta₀.₅O₁.₇₁N₀.₁₉ on 4H-SiC", "family": "amorphous insulators on GaN and silicon carbide", "design": {"channel": "4H-SiC", "host": "Sc", "guest": "Ta", "share": 0.5, "nitrogen": 0.1}, "what": "one periodic stack of amorphous Sc₀.₅Ta₀.₅O₁.₇₁N₀.₁₉ and 4H-SiC(0001), with two interfaces", "formula": "Sc17Ta17C120H24N8O68Si120", "method": "Quenched from the melt with the learned potential PET-MAD, and partly relaxed in r²SCAN with the channel's inner planes held. The barriers use this stack's line-up, HSE06 edges for the channel, and dielectric-dependent PBE0 edges for the vibrating glass. The channel is two mirrored halves, whose backs are capped with hydrogen and face each other across a gap.", "check_against_measurements": {"summary": "Barriers for holes were compared with 18 photoemission values from three groups, mostly of simple oxides on GaN. A change of insulator within one group's values was 0.63 eV off, against 1.03 eV for predicting no change, but among the metal oxides alone it was hardly better than predicting no change. Barriers for electrons failed the same check (1.6 eV off, no better than no change), and oxynitrides, the interface's own dipole and the other properties are unchecked.", "properties": {"barrier for holes": {"bar": "missed, with an error in a change of 0.63 eV, where 0.5 was allowed and predicting no change gives 1.03", "least_change_taken_as_resolved": "0.65 eV"}}, "failed": {"barrier for electrons": "an error in a change of 1.63 eV, against a bar of 0.50 and 1.60 for predicting no change"}}, "known_limit": "Against 12 measured cases on GaN and SiC, ten of this method's conduction edges were within about 0.8 eV, as often high as low. MgO's was about 3 eV too low, and that of an oxide of Al and Ti 1.5 eV too high. So a change in the barrier for electrons between insulators was no better than predicting none.", "caveats": ["By our own rule, a cell is partly crystallised if its cations' strongest Bragg peak is over half a perfect crystal's. Glassy ones have 0.15 to 0.4 of it, and some lie between.", "The hybrid's gaps of these glasses can miss those of real films by about 2 eV either way. Silica's is 9.9 eV against a measured 8.9 (Afanas'ev and Stesmans, 2000), and MgO's barriers on GaN are 2.3 eV for holes and 0.1 for electrons, against a measured 1.2 and 2.8 (Supardan and colleagues, 2019)."], "quench_ps": 13.8, "partly_crystallised": false, "strongest_bragg_peak_of_the_cations": 0.221, "barriers_ev": {"electrons": 0.388, "holes": 1.502}, "r2scan_gap_at_one_k_point_ev": 1.663, "largest_force_left_ev_angstrom": 0.108, "structure_from_learned_potential": {"lattice_angstrom": [[9.228, 5.328, 0.0], [-9.228, 5.328, 0.0], [0.0, 0.0, 46.243]], "sites_fractional": [["Si", 0.0012, 0.5043, 0.5936], ["Si", 0.1669, 0.8381, 0.5937], ["Si", 0.002, 0.0057, 0.5929], ["Si", 0.1648, 0.3366, 0.5934], ["Si", 0.3321, 0.669, 0.5934], ["Si", 0.3324, 0.1715, 0.593], ["Si", 0.5, 0.5029, 0.5932], ["Si", 0.6641, 0.8357, 0.5925], ["Si", 0.498, 0.0028, 0.5928], ["Si", 0.6655, 0.3357, 0.5925], ["Si", 0.8336, 0.6705, 0.5914], ["Si", 0.8326, 0.1717, 0.5918], ["C", 0.1661, 0.6705, 0.5796], ["C", 0.3333, 0.005, 0.5794], ["C", 0.1672, 0.1711, 0.5793], ["C", 0.332, 0.5015, 0.5797], ["C", 0.4988, 0.8366, 0.579], ["C", 0.4993, 0.3355, 0.5792], ["C", 0.6659, 0.6698, 0.5791], ["C", 0.8333, 0.0032, 0.5795], ["C", 0.6653, 0.1689, 0.579], ["C", 0.8329, 0.5022, 0.5795], ["C", 0.0004, 0.838, 0.5793], ["C", 0.9999, 0.3366, 0.5791], ["Si", 0.1666, 0.6674, 0.5387], ["Si", 0.3334, 0.0009, 0.5384], ["Si", 0.1669, 0.1675, 0.5383], ["Si", 0.3328, 0.5, 0.5387], ["Si", 0.4995, 0.8338, 0.5383], ["Si", 0.4996, 0.3333, 0.5383], ["Si", 0.6662, 0.6672, 0.5382], ["Si", 0.8333, 0.0004, 0.5383], ["Si", 0.6662, 0.1668, 0.5381], ["Si", 0.8333, 0.5002, 0.5383], ["Si", 0.0003, 0.8343, 0.5383], ["Si", 0.0004, 0.3341, 0.5383], ["C", 0.1667, 0.5, 0.5247], ["C", 0.3333, 0.8333, 0.5247], ["C", 0.1667, 1.0, 0.5247], ["C", 0.3333, 0.3333, 0.5247], ["C", 0.5, 0.6667, 0.5247], ["C", 0.5, 0.1667, 0.5247], ["C", 0.6667, 0.5, 0.5247], ["C", 0.8333, 0.8333, 0.5247], ["C", 0.6667, 1.0, 0.5247], ["C", 0.8333, 0.3333, 0.5247], ["C", 0.0, 0.6667, 0.5247], ["C", 0.0, 0.1667, 0.5247], ["Si", 0.1667, 0.5, 0.4837], ["Si", 0.3333, 0.8333, 0.4837], ["Si", 0.1667, 1.0, 0.4837], ["Si", 0.3333, 0.3333, 0.4837], ["Si", 0.5, 0.6667, 0.4837], ["Si", 0.5, 0.1667, 0.4837], ["Si", 0.6667, 0.5, 0.4837], ["Si", 0.8333, 0.8333, 0.4837], ["Si", 0.6667, 1.0, 0.4837], ["Si", 0.8333, 0.3333, 0.4837], ["Si", 0.0, 0.6667, 0.4837], ["Si", 0.0, 0.1667, 0.4837], ["C", 0.1667, 0.6667, 0.4701], ["C", 0.3333, 0.0, 0.4701], ["C", 0.1667, 0.1667, 0.4701], ["C", 0.3333, 0.5, 0.4701], ["C", 0.5, 0.8333, 0.4701], ["C", 0.5, 0.3333, 0.4701], ["C", 0.6667, 0.6667, 0.4701], ["C", 0.8333, 0.0, 0.4701], ["C", 0.6667, 0.1667, 0.4701], ["C", 0.8333, 0.5, 0.4701], ["C", 0.0, 0.8333, 0.4701], ["C", 0.0, 0.3333, 0.4701], ["Si", 0.1667, 0.6667, 0.4293], ["Si", 0.3333, 0.0, 0.4293], ["Si", 0.1667, 0.1667, 0.4293], ["Si", 0.3333, 0.5, 0.4293], ["Si", 0.5, 0.8333, 0.4293], ["Si", 0.5, 0.3333, 0.4293], ["Si", 0.6667, 0.6667, 0.4293], ["Si", 0.8333, 0.0, 0.4293], ["Si", 0.6667, 0.1667, 0.4293], ["Si", 0.8333, 0.5, 0.4293], ["Si", 0.0, 0.8333, 0.4293], ["Si", 0.0, 0.3333, 0.4293], ["C", 1.0, 0.5, 0.4158], ["C", 0.1667, 0.8333, 0.4158], ["C", 0.0, 0.0, 0.4158], ["C", 0.1667, 0.3333, 0.4158], ["C", 0.3333, 0.6667, 0.4158], ["C", 0.3333, 0.1667, 0.4158], ["C", 0.5, 0.5, 0.4158], ["C", 0.6667, 0.8333, 0.4158], ["C", 0.5, 1.0, 0.4158], ["C", 0.6667, 0.3333, 0.4158], ["C", 0.8333, 0.6667, 0.4158], ["C", 0.8333, 0.1667, 0.4158], ["Si", 1.0, 0.5, 0.3748], ["Si", 0.1667, 0.8333, 0.3748], ["Si", 0.0, 0.0, 0.3748], ["Si", 0.1667, 0.3333, 0.3748], ["Si", 0.3333, 0.6667, 0.3748], ["Si", 0.3333, 0.1667, 0.3748], ["Si", 0.5, 0.5, 0.3748], ["Si", 0.6667, 0.8333, 0.3748], ["Si", 0.5, 1.0, 0.3748], ["Si", 0.6667, 0.3333, 0.3748], ["Si", 0.8333, 0.6667, 0.3748], ["Si", 0.8333, 0.1667, 0.3748], ["C", 0.1667, 0.6667, 0.3612], ["C", 0.3333, 0.0, 0.3612], ["C", 0.1667, 0.1667, 0.3612], ["C", 0.3333, 0.5, 0.3612], ["C", 0.5, 0.8333, 0.3612], ["C", 0.5, 0.3333, 0.3612], ["C", 0.6667, 0.6667, 0.3612], ["C", 0.8333, 0.0, 0.3612], ["C", 0.6667, 0.1667, 0.3612], ["C", 0.8333, 0.5, 0.3612], ["C", 0.0, 0.8333, 0.3612], ["C", 0.0, 0.3333, 0.3612], ["H", 0.1667, 0.6667, 0.338], ["H", 0.3333, 0.0, 0.338], ["H", 0.1667, 0.1667, 0.338], ["H", 0.3333, 0.5, 0.338], ["H", 0.5, 0.8333, 0.338], ["H", 0.5, 0.3333, 0.338], ["H", 0.6667, 0.6667, 0.338], ["H", 0.8333, 0.0, 0.338], ["H", 0.6667, 0.1667, 0.338], ["H", 0.8333, 0.5, 0.338], ["H", 0.0, 0.8333, 0.338], ["H", 0.0, 0.3333, 0.338], ["Si", 0.9952, 0.4919, 0.9971], ["Si", 0.1677, 0.832, 0.0013], ["Si", 0.9957, 0.9952, 0.0023], ["Si", 0.165, 0.3258, 0.9985], ["Si", 0.3376, 0.6622, 0.9991], ["Si", 0.3337, 0.1646, 0.0012], ["Si", 0.4991, 0.4953, 0.0025], ["Si", 0.6652, 0.8311, 0.0004], ["Si", 0.4993, 0.0, 0.9999], ["Si", 0.6647, 0.3287, 0.0005], ["Si", 0.8372, 0.6684, 0.9996], ["Si", 0.8282, 0.1603, 1.0], ["C", 0.1657, 0.6611, 0.0113], ["C", 0.3334, 0.9979, 0.014], ["C", 0.1656, 0.1629, 0.0137], ["C", 0.3298, 0.4933, 0.0138], ["C", 0.4998, 0.8329, 0.0135], ["C", 0.5003, 0.3298, 0.0146], ["C", 0.6681, 0.666, 0.0133], ["C", 0.8298, 0.9968, 0.0142], ["C", 0.6656, 0.1645, 0.0143], ["C", 0.8325, 0.4981, 0.0123], ["C", 0.0011, 0.8311, 0.0149], ["C", 0.9987, 0.3283, 0.012], ["Si", 0.1661, 0.6651, 0.0535], ["Si", 0.3335, 0.9996, 0.0547], ["Si", 0.1667, 0.1666, 0.0546], ["Si", 0.3319, 0.4985, 0.0544], ["Si", 0.5, 0.8335, 0.0543], ["Si", 0.5003, 0.3326, 0.055], ["Si", 0.6674, 0.6671, 0.0545], ["Si", 0.8322, 0.9996, 0.0548], ["Si", 0.6665, 0.1663, 0.0547], ["Si", 0.8335, 0.4998, 0.0538], ["Si", 0.0002, 0.8328, 0.0551], ["Si", 1.0, 0.3328, 0.0537], ["C", 0.1667, 0.5, 0.0679], ["C", 0.3333, 0.8333, 0.0679], ["C", 0.1667, 1.0, 0.0679], ["C", 0.3333, 0.3333, 0.0679], ["C", 0.5, 0.6667, 0.0679], ["C", 0.5, 0.1667, 0.0679], ["C", 0.6667, 0.5, 0.0679], ["C", 0.8333, 0.8333, 0.0679], ["C", 0.6667, 1.0, 0.0679], ["C", 0.8333, 0.3333, 0.0679], ["C", 0.0, 0.6667, 0.0679], ["C", 0.0, 0.1667, 0.0679], ["Si", 0.1667, 0.5, 0.1089], ["Si", 0.3333, 0.8333, 0.1089], ["Si", 0.1667, 1.0, 0.1089], ["Si", 0.3333, 0.3333, 0.1089], ["Si", 0.5, 0.6667, 0.1089], ["Si", 0.5, 0.1667, 0.1089], ["Si", 0.6667, 0.5, 0.1089], ["Si", 0.8333, 0.8333, 0.1089], ["Si", 0.6667, 1.0, 0.1089], ["Si", 0.8333, 0.3333, 0.1089], ["Si", 0.0, 0.6667, 0.1089], ["Si", 0.0, 0.1667, 0.1089], ["C", 0.1667, 0.6667, 0.1225], ["C", 0.3333, 0.0, 0.1225], ["C", 0.1667, 0.1667, 0.1225], ["C", 0.3333, 0.5, 0.1225], ["C", 0.5, 0.8333, 0.1225], ["C", 0.5, 0.3333, 0.1225], ["C", 0.6667, 0.6667, 0.1225], ["C", 0.8333, 0.0, 0.1225], ["C", 0.6667, 0.1667, 0.1225], ["C", 0.8333, 0.5, 0.1225], ["C", 0.0, 0.8333, 0.1225], ["C", 0.0, 0.3333, 0.1225], ["Si", 0.1667, 0.6667, 0.1634], ["Si", 0.3333, 0.0, 0.1634], ["Si", 0.1667, 0.1667, 0.1634], ["Si", 0.3333, 0.5, 0.1634], ["Si", 0.5, 0.8333, 0.1634], ["Si", 0.5, 0.3333, 0.1634], ["Si", 0.6667, 0.6667, 0.1634], ["Si", 0.8333, 0.0, 0.1634], ["Si", 0.6667, 0.1667, 0.1634], ["Si", 0.8333, 0.5, 0.1634], ["Si", 0.0, 0.8333, 0.1634], ["Si", 0.0, 0.3333, 0.1634], ["C", 1.0, 0.5, 0.1768], ["C", 0.1667, 0.8333, 0.1768], ["C", 0.0, 0.0, 0.1768], ["C", 0.1667, 0.3333, 0.1768], ["C", 0.3333, 0.6667, 0.1768], ["C", 0.3333, 0.1667, 0.1768], ["C", 0.5, 0.5, 0.1768], ["C", 0.6667, 0.8333, 0.1768], ["C", 0.5, 1.0, 0.1768], ["C", 0.6667, 0.3333, 0.1768], ["C", 0.8333, 0.6667, 0.1768], ["C", 0.8333, 0.1667, 0.1768], ["Si", 1.0, 0.5, 0.2178], ["Si", 0.1667, 0.8333, 0.2178], ["Si", 0.0, 0.0, 0.2178], ["Si", 0.1667, 0.3333, 0.2178], ["Si", 0.3333, 0.6667, 0.2178], ["Si", 0.3333, 0.1667, 0.2178], ["Si", 0.5, 0.5, 0.2178], ["Si", 0.6667, 0.8333, 0.2178], ["Si", 0.5, 1.0, 0.2178], ["Si", 0.6667, 0.3333, 0.2178], ["Si", 0.8333, 0.6667, 0.2178], ["Si", 0.8333, 0.1667, 0.2178], ["C", 0.1667, 0.6667, 0.2314], ["C", 0.3333, 0.0, 0.2314], ["C", 0.1667, 0.1667, 0.2314], ["C", 0.3333, 0.5, 0.2314], ["C", 0.5, 0.8333, 0.2314], ["C", 0.5, 0.3333, 0.2314], ["C", 0.6667, 0.6667, 0.2314], ["C", 0.8333, 0.0, 0.2314], ["C", 0.6667, 0.1667, 0.2314], ["C", 0.8333, 0.5, 0.2314], ["C", 0.0, 0.8333, 0.2314], ["C", 0.0, 0.3333, 0.2314], ["H", 0.1667, 0.6667, 0.2546], ["H", 0.3333, 0.0, 0.2546], ["H", 0.1667, 0.1667, 0.2546], ["H", 0.3333, 0.5, 0.2546], ["H", 0.5, 0.8333, 0.2546], ["H", 0.5, 0.3333, 0.2546], ["H", 0.6667, 0.6667, 0.2546], ["H", 0.8333, 0.0, 0.2546], ["H", 0.6667, 0.1667, 0.2546], ["H", 0.8333, 0.5, 0.2546], ["H", 0.0, 0.8333, 0.2546], ["H", 0.0, 0.3333, 0.2546], ["O", 0.5115, 0.1838, 0.6744], ["Ta", 0.36, 0.5091, 0.7043], ["Ta", 0.0258, 0.8601, 0.9436], ["Ta", 0.4832, 0.1849, 0.9356], ["Sc", 0.3115, 0.9881, 0.6573], ["Sc", 0.9934, 0.0625, 0.8631], ["O", 0.6609, 0.8317, 0.9638], ["Sc", 0.171, 0.7005, 0.7031], ["O", 0.1649, 0.8454, 0.9652], ["O", 0.3689, 0.9582, 0.8467], ["O", 0.797, 0.864, 0.8607], ["Sc", 0.5242, 0.3775, 0.6573], ["O", 0.1373, 0.046, 0.9246], ["O", 0.1114, 0.8847, 0.7848], ["O", 0.993, 0.7653, 0.9073], ["O", 0.8262, 0.1755, 0.6279], ["O", 0.7216, 0.1099, 0.9131], ["O", 0.2714, 0.3397, 0.7987], ["N", 0.9799, 0.3079, 0.7788], ["O", 0.1622, 0.3028, 0.9628], ["Ta", 0.1494, 0.3036, 0.767], ["O", 0.5043, 0.4945, 0.9675], ["O", 0.8043, 0.3719, 0.8106], ["N", 0.7417, 0.2805, 0.7434], ["O", 0.167, 0.0343, 0.6791], ["N", 0.3345, 0.3475, 0.681], ["O", 0.1731, 0.8567, 0.6283], ["O", 0.3675, 0.6582, 0.9653], ["O", 0.471, 0.7844, 0.8527], ["O", 0.325, 0.1799, 0.6298], ["Sc", 0.0332, 0.3948, 0.6591], ["O", 0.356, 0.112, 0.7985], ["O", 0.8331, 0.8558, 0.6791], ["Sc", 0.8268, 0.1971, 0.8149], ["O", 0.8651, 0.6969, 0.9644], ["O", 0.8399, 0.6748, 0.6271], ["Sc", 0.5308, 0.1252, 0.8718], ["O", 0.4959, 0.6948, 0.6874], ["O", 0.9613, 0.1753, 0.8381], ["N", 0.5038, 0.0152, 0.9623], ["O", 0.4874, 0.5651, 0.8675], ["O", 0.6332, 0.5993, 0.9159], ["O", 0.0175, 0.5667, 0.7386], ["Ta", 0.8524, 0.6945, 0.6668], ["O", 0.0073, 0.1699, 0.6777], ["Ta", 0.8923, 0.4209, 0.7646], ["Ta", 0.8389, 0.5584, 0.8244], ["O", 0.0074, 0.0242, 0.6286], ["O", 0.8048, 0.143, 0.9645], ["Ta", 0.0199, 0.6595, 0.8769], ["O", 0.8793, 0.5934, 0.7826], ["O", 0.8734, 0.8003, 0.7301], ["O", 0.3413, 0.8614, 0.7963], ["O", 0.5095, 0.4982, 0.6278], ["O", 0.0034, 0.4986, 0.6284], ["O", 0.6472, 0.0826, 0.8429], ["Sc", 0.3538, 0.2512, 0.8244], ["O", 0.0883, 0.2255, 0.8957], ["O", 0.3278, 0.4873, 0.9179], ["Ta", 0.1786, 0.1906, 0.6587], ["O", 0.3466, 0.1719, 0.966], ["O", 0.6639, 0.8436, 0.6281], ["Sc", 0.8162, 0.3098, 0.9379], ["O", 0.6856, 0.5432, 0.681], ["Ta", 0.6186, 0.9645, 0.9393], ["Sc", 0.9944, 0.7464, 0.7518], ["Ta", 0.204, 0.9228, 0.8211], ["Sc", 0.6708, 0.7581, 0.7168], ["Ta", 0.6736, 0.1862, 0.6576], ["O", 0.5994, 0.8025, 0.8085], ["O", 0.495, 0.2797, 0.8573], ["Sc", 0.6112, 0.4593, 0.8823], ["O", 0.9688, 0.4636, 0.9622], ["N", 0.7649, 0.9815, 0.7296], ["Sc", 0.9625, 0.0122, 0.7159], ["O", 0.6637, 0.0144, 0.672], ["O", 0.648, 0.3084, 0.9103], ["O", 0.2363, 0.4463, 0.7393], ["O", 0.1572, 0.6046, 0.8845], ["O", 0.0026, 0.6833, 0.6822], ["N", 0.6766, 0.5775, 0.83], ["N", 0.8363, 0.5059, 0.8683], ["Ta", 0.6728, 0.0761, 0.747], ["O", 0.5138, 0.5683, 0.731], ["O", 0.4966, 0.008, 0.6289], ["Ta", 0.5094, 0.9172, 0.82], ["Ta", 0.4991, 0.6164, 0.9382], ["O", 0.9791, 0.9808, 0.9673], ["Sc", 0.3188, 0.9783, 0.7607], ["Ta", 0.2104, 0.2536, 0.9256], ["O", 0.3406, 0.673, 0.628], ["Ta", 0.63, 0.7218, 0.8427], ["O", 0.8348, 0.3213, 0.6768], ["O", 0.3988, 0.2869, 0.9148], ["O", 0.6564, 0.3113, 0.9646], ["O", 0.1527, 0.3264, 0.6295], ["O", 0.5067, 0.7881, 0.9159], ["O", 0.1689, 0.0616, 0.8415], ["Sc", 0.3592, 0.6426, 0.8842], ["O", 0.1841, 0.8528, 0.7315], ["O", 0.3351, 0.8448, 0.679], ["N", 0.0394, 0.7373, 0.8383], ["O", 0.4789, 0.9833, 0.7388], ["Sc", 0.4777, 0.814, 0.6552], ["O", 0.6582, 0.3254, 0.6284], ["O", 0.1004, 0.1316, 0.7478], ["Sc", 0.8285, 0.0045, 0.6508], ["O", 0.4236, 0.0358, 0.9092], ["O", 0.6548, 0.0475, 0.789], ["O", 0.1911, 0.5259, 0.6886]]}, "structure_after_r2scan": {"lattice_angstrom": [[9.228, 5.328, 0.0], [-9.228, 5.328, 0.0], [0.0, 0.0, 46.243]], "sites_fractional": [["Si", 0.0023, 0.5034, 0.5932], ["Si", 0.1676, 0.8374, 0.5935], ["Si", 0.0025, 0.0052, 0.5926], ["Si", 0.1658, 0.3361, 0.593], ["Si", 0.3333, 0.6687, 0.5932], ["Si", 0.333, 0.1708, 0.5926], ["Si", 0.5014, 0.5023, 0.5929], ["Si", 0.6654, 0.8354, 0.5924], ["Si", 0.4989, 0.0021, 0.5926], ["Si", 0.6666, 0.3349, 0.5921], ["Si", 0.8348, 0.67, 0.5914], ["Si", 0.833, 0.1706, 0.5916], ["C", 0.1671, 0.6701, 0.5795], ["C", 0.334, 0.0043, 0.5794], ["C", 0.1678, 0.1706, 0.5791], ["C", 0.3332, 0.5012, 0.5797], ["C", 0.4998, 0.8361, 0.579], ["C", 0.5002, 0.3348, 0.579], ["C", 0.6673, 0.6695, 0.5791], ["C", 0.834, 0.0028, 0.5793], ["C", 0.666, 0.1683, 0.5788], ["C", 0.8339, 0.5019, 0.5794], ["C", 0.001, 0.8374, 0.5793], ["C", 0.0004, 0.3358, 0.579], ["Si", 0.1667, 0.6673, 0.5387], ["Si", 0.3335, 0.0007, 0.5384], ["Si", 0.167, 0.1674, 0.5382], ["Si", 0.333, 0.4999, 0.5386], ["Si", 0.4997, 0.8337, 0.5383], ["Si", 0.4997, 0.3331, 0.5383], ["Si", 0.6665, 0.6671, 0.5383], ["Si", 0.8334, 0.0003, 0.5383], ["Si", 0.6662, 0.1666, 0.5381], ["Si", 0.8335, 0.5002, 0.5384], ["Si", 0.0003, 0.8341, 0.5384], ["Si", 0.0004, 0.3339, 0.5383], ["C", 0.1667, 0.5, 0.5247], ["C", 0.3333, 0.8333, 0.5247], ["C", 0.1667, 1.0, 0.5247], ["C", 0.3333, 0.3333, 0.5247], ["C", 0.5, 0.6667, 0.5247], ["C", 0.5, 0.1667, 0.5247], ["C", 0.6667, 0.5, 0.5247], ["C", 0.8333, 0.8333, 0.5247], ["C", 0.6667, 1.0, 0.5247], ["C", 0.8333, 0.3333, 0.5247], ["C", 0.0, 0.6667, 0.5247], ["C", 0.0, 0.1667, 0.5247], ["Si", 0.1667, 0.5, 0.4837], ["Si", 0.3333, 0.8333, 0.4837], ["Si", 0.1667, 1.0, 0.4837], ["Si", 0.3333, 0.3333, 0.4837], ["Si", 0.5, 0.6667, 0.4837], ["Si", 0.5, 0.1667, 0.4837], ["Si", 0.6667, 0.5, 0.4837], ["Si", 0.8333, 0.8333, 0.4837], ["Si", 0.6667, 1.0, 0.4837], ["Si", 0.8333, 0.3333, 0.4837], ["Si", 0.0, 0.6667, 0.4837], ["Si", 0.0, 0.1667, 0.4837], ["C", 0.1667, 0.6667, 0.4701], ["C", 0.3333, 0.0, 0.4701], ["C", 0.1667, 0.1667, 0.4701], ["C", 0.3333, 0.5, 0.4701], ["C", 0.5, 0.8333, 0.4701], ["C", 0.5, 0.3333, 0.4701], ["C", 0.6667, 0.6667, 0.4701], ["C", 0.8333, 0.0, 0.4701], ["C", 0.6667, 0.1667, 0.4701], ["C", 0.8333, 0.5, 0.4701], ["C", 0.0, 0.8333, 0.4701], ["C", 0.0, 0.3333, 0.4701], ["Si", 0.1667, 0.6667, 0.4293], ["Si", 0.3333, 0.0, 0.4293], ["Si", 0.1667, 0.1667, 0.4293], ["Si", 0.3333, 0.5, 0.4293], ["Si", 0.5, 0.8333, 0.4293], ["Si", 0.5, 0.3333, 0.4293], ["Si", 0.6667, 0.6667, 0.4293], ["Si", 0.8333, 0.0, 0.4293], ["Si", 0.6667, 0.1667, 0.4293], ["Si", 0.8333, 0.5, 0.4293], ["Si", 0.0, 0.8333, 0.4293], ["Si", 0.0, 0.3333, 0.4293], ["C", 1.0, 0.5, 0.4158], ["C", 0.1667, 0.8333, 0.4158], ["C", 0.0, 0.0, 0.4158], ["C", 0.1667, 0.3333, 0.4158], ["C", 0.3333, 0.6667, 0.4158], ["C", 0.3333, 0.1667, 0.4158], ["C", 0.5, 0.5, 0.4158], ["C", 0.6667, 0.8333, 0.4158], ["C", 0.5, 1.0, 0.4158], ["C", 0.6667, 0.3333, 0.4158], ["C", 0.8333, 0.6667, 0.4158], ["C", 0.8333, 0.1667, 0.4158], ["Si", 1.0, 0.5, 0.3748], ["Si", 0.1667, 0.8333, 0.3748], ["Si", 0.0, 0.0, 0.3748], ["Si", 0.1667, 0.3333, 0.3748], ["Si", 0.3333, 0.6667, 0.3748], ["Si", 0.3333, 0.1667, 0.3748], ["Si", 0.5, 0.5, 0.3748], ["Si", 0.6667, 0.8333, 0.3748], ["Si", 0.5, 1.0, 0.3748], ["Si", 0.6667, 0.3333, 0.3748], ["Si", 0.8333, 0.6667, 0.3748], ["Si", 0.8333, 0.1667, 0.3748], ["C", 0.1667, 0.6667, 0.3612], ["C", 0.3333, 0.0, 0.3612], ["C", 0.1667, 0.1667, 0.3612], ["C", 0.3333, 0.5, 0.3612], ["C", 0.5, 0.8333, 0.3612], ["C", 0.5, 0.3333, 0.3612], ["C", 0.6667, 0.6667, 0.3612], ["C", 0.8333, 0.0, 0.3612], ["C", 0.6667, 0.1667, 0.3612], ["C", 0.8333, 0.5, 0.3612], ["C", 0.0, 0.8333, 0.3612], ["C", 0.0, 0.3333, 0.3612], ["H", 0.1667, 0.6667, 0.338], ["H", 0.3333, 0.0, 0.338], ["H", 0.1667, 0.1667, 0.338], ["H", 0.3333, 0.5, 0.338], ["H", 0.5, 0.8333, 0.338], ["H", 0.5, 0.3333, 0.338], ["H", 0.6667, 0.6667, 0.338], ["H", 0.8333, 0.0, 0.338], ["H", 0.6667, 0.1667, 0.338], ["H", 0.8333, 0.5, 0.338], ["H", 0.0, 0.8333, 0.338], ["H", 0.0, 0.3333, 0.338], ["Si", 0.9944, 0.4918, 0.997], ["Si", 0.1672, 0.8321, 0.0009], ["Si", 0.9958, 0.9959, 0.0019], ["Si", 0.1648, 0.3266, 0.9987], ["Si", 0.3372, 0.6621, 0.9988], ["Si", 0.3316, 0.1642, 0.001], ["Si", 0.4988, 0.4948, 0.0025], ["Si", 0.6653, 0.8306, 0.0006], ["Si", 0.4986, 0.9998, 0.9999], ["Si", 0.664, 0.3284, 0.0006], ["Si", 0.8367, 0.6684, 0.9994], ["Si", 0.8281, 0.1601, 0.9999], ["C", 0.1655, 0.6614, 0.0109], ["C", 0.3326, 0.998, 0.0138], ["C", 0.1647, 0.163, 0.0137], ["C", 0.33, 0.4938, 0.0137], ["C", 0.4995, 0.8326, 0.0133], ["C", 0.4991, 0.3289, 0.0145], ["C", 0.6677, 0.6655, 0.0133], ["C", 0.8301, 0.9968, 0.0141], ["C", 0.6656, 0.1644, 0.0142], ["C", 0.8319, 0.4982, 0.0122], ["C", 0.0009, 0.8314, 0.0147], ["C", 0.9982, 0.3284, 0.0119], ["Si", 0.1661, 0.665, 0.0534], ["Si", 0.3334, 0.9997, 0.0546], ["Si", 0.1665, 0.1663, 0.0545], ["Si", 0.3319, 0.4985, 0.0543], ["Si", 0.4999, 0.8335, 0.0542], ["Si", 0.4999, 0.3323, 0.0549], ["Si", 0.6674, 0.667, 0.0545], ["Si", 0.8323, 0.9995, 0.0547], ["Si", 0.6665, 0.1661, 0.0546], ["Si", 0.8332, 0.4998, 0.0538], ["Si", 0.0002, 0.8328, 0.0549], ["Si", 0.9997, 0.3326, 0.0536], ["C", 0.1667, 0.5, 0.0679], ["C", 0.3333, 0.8333, 0.0679], ["C", 0.1667, 1.0, 0.0679], ["C", 0.3333, 0.3333, 0.0679], ["C", 0.5, 0.6667, 0.0679], ["C", 0.5, 0.1667, 0.0679], ["C", 0.6667, 0.5, 0.0679], ["C", 0.8333, 0.8333, 0.0679], ["C", 0.6667, 1.0, 0.0679], ["C", 0.8333, 0.3333, 0.0679], ["C", 0.0, 0.6667, 0.0679], ["C", 0.0, 0.1667, 0.0679], ["Si", 0.1667, 0.5, 0.1089], ["Si", 0.3333, 0.8333, 0.1089], ["Si", 0.1667, 1.0, 0.1089], ["Si", 0.3333, 0.3333, 0.1089], ["Si", 0.5, 0.6667, 0.1089], ["Si", 0.5, 0.1667, 0.1089], ["Si", 0.6667, 0.5, 0.1089], ["Si", 0.8333, 0.8333, 0.1089], ["Si", 0.6667, 1.0, 0.1089], ["Si", 0.8333, 0.3333, 0.1089], ["Si", 0.0, 0.6667, 0.1089], ["Si", 0.0, 0.1667, 0.1089], ["C", 0.1667, 0.6667, 0.1225], ["C", 0.3333, 0.0, 0.1225], ["C", 0.1667, 0.1667, 0.1225], ["C", 0.3333, 0.5, 0.1225], ["C", 0.5, 0.8333, 0.1225], ["C", 0.5, 0.3333, 0.1225], ["C", 0.6667, 0.6667, 0.1225], ["C", 0.8333, 0.0, 0.1225], ["C", 0.6667, 0.1667, 0.1225], ["C", 0.8333, 0.5, 0.1225], ["C", 0.0, 0.8333, 0.1225], ["C", 0.0, 0.3333, 0.1225], ["Si", 0.1667, 0.6667, 0.1634], ["Si", 0.3333, 0.0, 0.1634], ["Si", 0.1667, 0.1667, 0.1634], ["Si", 0.3333, 0.5, 0.1634], ["Si", 0.5, 0.8333, 0.1634], ["Si", 0.5, 0.3333, 0.1634], ["Si", 0.6667, 0.6667, 0.1634], ["Si", 0.8333, 0.0, 0.1634], ["Si", 0.6667, 0.1667, 0.1634], ["Si", 0.8333, 0.5, 0.1634], ["Si", 0.0, 0.8333, 0.1634], ["Si", 0.0, 0.3333, 0.1634], ["C", 1.0, 0.5, 0.1768], ["C", 0.1667, 0.8333, 0.1768], ["C", 0.0, 0.0, 0.1768], ["C", 0.1667, 0.3333, 0.1768], ["C", 0.3333, 0.6667, 0.1768], ["C", 0.3333, 0.1667, 0.1768], ["C", 0.5, 0.5, 0.1768], ["C", 0.6667, 0.8333, 0.1768], ["C", 0.5, 1.0, 0.1768], ["C", 0.6667, 0.3333, 0.1768], ["C", 0.8333, 0.6667, 0.1768], ["C", 0.8333, 0.1667, 0.1768], ["Si", 1.0, 0.5, 0.2178], ["Si", 0.1667, 0.8333, 0.2178], ["Si", 0.0, 0.0, 0.2178], ["Si", 0.1667, 0.3333, 0.2178], ["Si", 0.3333, 0.6667, 0.2178], ["Si", 0.3333, 0.1667, 0.2178], ["Si", 0.5, 0.5, 0.2178], ["Si", 0.6667, 0.8333, 0.2178], ["Si", 0.5, 1.0, 0.2178], ["Si", 0.6667, 0.3333, 0.2178], ["Si", 0.8333, 0.6667, 0.2178], ["Si", 0.8333, 0.1667, 0.2178], ["C", 0.1667, 0.6667, 0.2314], ["C", 0.3333, 0.0, 0.2314], ["C", 0.1667, 0.1667, 0.2314], ["C", 0.3333, 0.5, 0.2314], ["C", 0.5, 0.8333, 0.2314], ["C", 0.5, 0.3333, 0.2314], ["C", 0.6667, 0.6667, 0.2314], ["C", 0.8333, 0.0, 0.2314], ["C", 0.6667, 0.1667, 0.2314], ["C", 0.8333, 0.5, 0.2314], ["C", 0.0, 0.8333, 0.2314], ["C", 0.0, 0.3333, 0.2314], ["H", 0.1667, 0.6667, 0.2546], ["H", 0.3333, 0.0, 0.2546], ["H", 0.1667, 0.1667, 0.2546], ["H", 0.3333, 0.5, 0.2546], ["H", 0.5, 0.8333, 0.2546], ["H", 0.5, 0.3333, 0.2546], ["H", 0.6667, 0.6667, 0.2546], ["H", 0.8333, 0.0, 0.2546], ["H", 0.6667, 0.1667, 0.2546], ["H", 0.8333, 0.5, 0.2546], ["H", 0.0, 0.8333, 0.2546], ["H", 0.0, 0.3333, 0.2546], ["O", 0.5137, 0.1832, 0.6737], ["Ta", 0.3655, 0.5086, 0.704], ["Ta", 0.025, 0.8596, 0.9435], ["Ta", 0.4807, 0.1836, 0.9363], ["Sc", 0.3143, 0.9874, 0.6569], ["Sc", 0.0103, 0.0618, 0.8664], ["O", 0.6623, 0.8306, 0.9638], ["Sc", 0.1795, 0.7032, 0.7042], ["O", 0.1659, 0.8479, 0.9647], ["O", 0.3891, 0.9632, 0.8482], ["O", 0.8131, 0.8667, 0.8638], ["Sc", 0.5308, 0.3791, 0.6569], ["O", 0.1272, 0.0429, 0.9218], ["O", 0.1277, 0.8811, 0.7871], ["O", 0.0037, 0.7613, 0.9079], ["O", 0.8251, 0.1715, 0.6276], ["O", 0.714, 0.1072, 0.9124], ["O", 0.2828, 0.3359, 0.7993], ["N", 0.9892, 0.3033, 0.779], ["O", 0.1613, 0.306, 0.963], ["Ta", 0.1598, 0.2976, 0.7677], ["O", 0.5057, 0.4916, 0.9675], ["O", 0.8248, 0.3742, 0.8114], ["N", 0.7538, 0.2839, 0.7443], ["O", 0.1693, 0.034, 0.6787], ["N", 0.3393, 0.349, 0.6802], ["O", 0.1739, 0.8556, 0.6282], ["O", 0.3678, 0.6583, 0.9649], ["O", 0.489, 0.7876, 0.8545], ["O", 0.3256, 0.1784, 0.6294], ["Sc", 0.0388, 0.3976, 0.6591], ["O", 0.3684, 0.1118, 0.8], ["O", 0.8399, 0.8544, 0.6791], ["Sc", 0.8477, 0.1983, 0.8166], ["O", 0.8644, 0.6978, 0.9642], ["O", 0.8424, 0.6747, 0.6271], ["Sc", 0.5517, 0.1315, 0.8742], ["O", 0.5045, 0.6924, 0.6865], ["O", 0.9798, 0.1639, 0.8382], ["N", 0.5013, 0.0147, 0.962], ["O", 0.4983, 0.5615, 0.8672], ["O", 0.6398, 0.6037, 0.9163], ["O", 0.029, 0.5698, 0.7405], ["Ta", 0.8627, 0.6951, 0.6668], ["O", 0.0112, 0.1706, 0.6774], ["Ta", 0.9038, 0.4208, 0.7663], ["Ta", 0.8529, 0.5587, 0.8256], ["O", 0.0083, 0.0247, 0.6283], ["O", 0.8028, 0.1409, 0.9641], ["Ta", 0.031, 0.654, 0.8781], ["O", 0.8892, 0.5948, 0.784], ["O", 0.8845, 0.8007, 0.7303], ["O", 0.359, 0.8625, 0.7985], ["O", 0.5113, 0.4968, 0.6276], ["O", 0.0057, 0.4972, 0.6281], ["O", 0.6664, 0.0892, 0.8444], ["Sc", 0.3633, 0.2489, 0.826], ["O", 0.0959, 0.239, 0.8964], ["O", 0.3375, 0.4893, 0.9182], ["Ta", 0.182, 0.1913, 0.6584], ["O", 0.3379, 0.1695, 0.9654], ["O", 0.6666, 0.8447, 0.6279], ["Sc", 0.8153, 0.3105, 0.9382], ["O", 0.6951, 0.5441, 0.6805], ["Ta", 0.6192, 0.9645, 0.9398], ["Sc", 0.0055, 0.7494, 0.7535], ["Ta", 0.2205, 0.9215, 0.8234], ["Sc", 0.6793, 0.757, 0.7167], ["Ta", 0.6763, 0.1844, 0.6573], ["O", 0.6207, 0.8085, 0.8106], ["O", 0.5121, 0.282, 0.8578], ["Sc", 0.6213, 0.4602, 0.8832], ["O", 0.9671, 0.4634, 0.9621], ["N", 0.776, 0.984, 0.7295], ["Sc", 0.9736, 0.0114, 0.7159], ["O", 0.6658, 0.0128, 0.6719], ["O", 0.6488, 0.3087, 0.9108], ["O", 0.243, 0.4363, 0.7394], ["O", 0.1676, 0.5966, 0.8831], ["O", 0.0123, 0.6806, 0.6822], ["N", 0.695, 0.586, 0.8303], ["N", 0.8476, 0.502, 0.869], ["Ta", 0.6904, 0.0803, 0.7489], ["O", 0.5207, 0.571, 0.7309], ["O", 0.4988, 0.0073, 0.6287], ["Ta", 0.5287, 0.9222, 0.8221], ["Ta", 0.5058, 0.6194, 0.939], ["O", 0.9817, 0.9842, 0.9668], ["Sc", 0.3326, 0.9778, 0.7629], ["Ta", 0.2118, 0.254, 0.9264], ["O", 0.3418, 0.6731, 0.6278], ["Ta", 0.6476, 0.7266, 0.8448], ["O", 0.8383, 0.3218, 0.676], ["O", 0.3971, 0.2835, 0.9147], ["O", 0.6551, 0.3103, 0.9646], ["O", 0.1545, 0.3258, 0.6292], ["O", 0.5122, 0.7892, 0.9161], ["O", 0.1839, 0.0598, 0.8436], ["Sc", 0.3692, 0.637, 0.8842], ["O", 0.1964, 0.8561, 0.7333], ["O", 0.3389, 0.8446, 0.679], ["N", 0.0536, 0.7336, 0.8394], ["O", 0.4959, 0.9846, 0.7413], ["Sc", 0.481, 0.8119, 0.6551], ["O", 0.6601, 0.3234, 0.628], ["O", 0.1103, 0.1255, 0.7487], ["Sc", 0.8314, 0.0032, 0.6513], ["O", 0.4236, 0.0377, 0.9095], ["O", 0.6728, 0.0504, 0.7908], ["O", 0.1998, 0.5293, 0.6893]]}, "definitions": "The barrier for holes is the channel's valence edge less the insulator's, and that for electrons is the insulator's conduction edge less the channel's. By our own rule, the glass's valence edge passes over one filled level for every 20 anions, which in oxides usually puts it 0.2 to 0.7 eV under the highest, and with nitrogen can put it further. Its conduction edge passes over up to as many empty levels that are spread over fewer than ten atoms.", "run_times": ["r²SCAN and HSE06 on the channel's crystal (8 atoms): 8 s on 16 vCPUs (Intel Xeon).", "melt, quench and vibrations of the glass with PET-MAD, 6 runs (99 atoms): 1,818 to 2,136 s each on 4 vCPUs (AMD EPYC).", "r²SCAN relaxation of the glass in the DFT code, 6 runs (99 atoms): 211 to 496 s each on 16 vCPUs (Intel Xeon).", "levels of the glass in the DFT code, once with HSE06 and twice with dielectric-dependent PBE0, 6 runs (99 atoms): 332 to 553 s each on 16 vCPUs (Intel Xeon).", "melt and quench of the insulator on the channel with PET-MAD, 10 runs (278 atoms): 973 to 2,416 s each on 16 vCPUs (AMD EPYC, Intel Xeon).", "r²SCAN relaxation of the stack in the DFT code, 10 runs (374 atoms): 226 to 627 s each on 16 vCPUs (Intel Xeon)."]}